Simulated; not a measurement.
{"formula": "Sr2MnCmO6", "space_group": "P2_1/c", "property": "magnetic ground state among collinear orders", "method": {"name": "r²SCAN+U (U = 1.7 eV on Mn)", "program": "dft", "known_error": "On oxides and halides with a U in our tests, it told rightly whether a magnet has a net moment or is an antiferromagnet in 158 of 184, missed measured ordered moments by 0.3 μB on average, and gave an order to 10 of 11 that really have none."}, "notes": ["The moments are spins alone, and a site's is that within a sphere whose radius is about 0.4 of its atom's shortest bond.", "A label such as O1 counts that element's sites, in the structure's order.", "The values with spin–orbit coupling rest on a further run, with no atom moved and the spins started along c. All the others leave it out.", "The polarisation is averaged over about 0.1 eV.", "Nearly all the compounds of Cm from which the hull is built are copies of like elements' compounds, so a missing competing phase is likelier than usual.", "The fillings of the 5f orbitals in these states weren't compared, so some of the difference between them may not be a coupling of the spins."], "caution": "Some of these results are doubtful; see the notes after them.", "values": {"magnetic_order": "ferromagnetic", "kind_of_order_is_decided_in_this_method": true, "net_moment_μB_per_formula_unit": 9.0, "magnetisation_T": 0.79, "site_moments_μB": {"Mn": 2.84, "Cm": 5.58, "O1": -0.07, "O2": -0.07, "O3": -0.09}, "spin_polarisation_at_fermi_level_percent": 100, "whole_band_gap_of_the_insulating_spin_eV": 3.74, "with_spin_orbit": {"sizes_of_spin_moments_μB": {"Mn": 2.86, "Cm": 5.32}, "net_spin_moment_μB_per_formula_unit": 8.83}, "without_it_on_the_same_k_points": {"sizes_of_spin_moments_μB": {"Mn": 2.85, "Cm": 5.58}, "net_spin_moment_μB_per_formula_unit": 9.0}, "list_of_orders": [{"order": "parallel spins", "energy_meV_per_magnetic_atom": 0}, {"order": "spins opposed in all of the Cm–Mn pairs at 4.04 Å, none at 4.06 Å and none of the Mn–Mn pairs at 5.73 Å", "energy_meV_per_magnetic_atom": 34}, {"order": "spins opposed in half of the Cm–Mn pairs at 4.04 Å, none at 4.06 Å and none of the Mn–Mn pairs at 5.73 Å", "energy_meV_per_magnetic_atom": 37}, {"order": "Cm opposed to Mn (spins opposed in all of the Cm–Mn pairs at 4.04 Å, all at 4.06 Å and none of the Mn–Mn pairs at 5.73 Å)", "energy_meV_per_magnetic_atom": 69}]}, "structure": {"cell": {"a": 5.767, "b": 5.731, "c": 9.876, "beta": 125.17}, "sites": [["Sr", "4e", 0.2419, 0.0222, 0.7478], ["Mn", "2a", 0, 0, 0], ["Cm", "2d", 0.5, 0, 0.5], ["O", "4e", 0.1726, 0.2399, 0.4659], ["O", "4e", 0.2229, 0.7096, 0.4657], ["O", "4e", 0.2987, 0.0102, 0.2341]], "relaxed_in": "r²SCAN+U (U = 1.7 eV on Mn)", "starting_structure": "a guess, made by putting other elements into another crystal's structure, with its cell estimated from like compounds, by learned potentials and a fit to DFT's volumes"}, "ground_state": {"method": "r²SCAN+U", "program": "dft", "energy_above_hull_meV_per_atom": 54}, "notes_on_the_results": {"notes": ["By their coarse meshes of k-points, the list's energies can be several meV off.", "The pairs that O bridges at over 140° are Cm–O–Mn at 4.04 Å (159°) and 4.06 Å (160 to 161°).", "This is the lowest state found from 17 collinear starts. The list's distances and energies, per Mn or Cm atom, are from rougher runs with fewer k-points, on the structure relaxed from parallel spins. With the two compared states relaxed and with the full k-points, the best other state lies 33 meV per Mn or Cm atom higher. The list leaves out further states, from +63 up.", "The electrons with a U may settle in several states, and this is the lowest that a search found in this cell.", "It is a half-metal, with its gap in the minority spin.", "The crystal comes out as a metal with its U, which suits insulators: a U favours moments, and an order of charges or orbitals that would open a gap can be missed."]}}